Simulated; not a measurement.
{"formula": "BN", "space_group": "F-43m", "property": "a dopant's or impurity's charge states, levels and formation energy", "of": {"defect": "Li on B's site"}, "series": ["Guests on B's site in BN (F-43m)", "Li on B's site in different crystals"], "results": {"r²SCAN": {"method": {"name": "r²SCAN supercell at one k-point, searched from several starting structures in PBEsol, corrected for its size, and set against HSE06's band edges, with the energies of the states that are stable or nearly so from a larger supercell of 280 atoms", "program": "VASP 6.6.1 for the supercells and the alignment of the band edges, and our DFT code for the host's permittivities, gap in HSE06 and competing phases, with our own scripts for the search, the relaxations and the size correction", "known_error": "As it's run here, against 16 measured levels of s and p elements on a site (12 in Si or Ge), this method was 0.09 eV off on average, or 7% of the gap (34% at worst), where guessing mid-gap is 31% off. That passed our mark. It gave no value for 2 more. The tests of the method as it's run here weren't blind: the calculation, and our rules for which values count, were refined after results on those cases had been seen, though nothing was fitted to them. Localised holes have come out as much as 0.8 eV too deep, which for Zn in Ga₂O₃ was 108% of the measured depth. Formation energies were checked only for 8 interstitial 3d metals in Si, and were 0.43 eV (16%) from measured ones on average, and mostly too low.", "formation_energies": "They are VASP's, all lowered by 0.13 eV, which is our DFT code's difference from it on single points at a charge of −2, each with its own elements. That is because VASP's PAW files here are lighter."}, "values": {"host_band_gap_in_HSE06_eV": 5.79, "stable_charges": [1, 0, -1, -2], "transition_levels": [{"charges": "+1/0", "above_valence_band_eV": 0.73, "below_conduction_band_eV": 5.06}, {"charges": "0/-1", "above_valence_band_eV": null, "below_conduction_band_eV": null}, {"charges": "-1/-2", "rests_on": "the carrier's orbital in the distorted cell without it, which avoids self-interaction", "above_valence_band_eV": 2.22, "below_conduction_band_eV": 3.57, "kind": "hole localised at the defect"}], "formation_energy_with_fermi_level_at_valence_band_top_eV": {"+2": 5.83, "+1": 5.12, "0": 5.85, "-1": 7.08, "-2": 9.3}, "formation_energy_with_fermi_level_in_mid_gap_eV": 3.51, "growth_for_these_energies": {"favours_the_defect": "most", "chemical_potentials_from_elements_at_0_K_eV": {"Li": -0.7, "B": -1.6}, "in_equilibrium_with": ["N₂ gas at 1000 K and 1 bar", "solid Li₃BN₂ from the Materials Project"]}, "unpaired_electrons": {"+1": 3, "0": 2, "-1": 1, "-2": 0}}, "bader_charges": {"method": "Bader's partition of r²SCAN's density in our DFT code, on VASP's structures and spins, in units of e. They are usually much smaller than formal charges.", "by_the_cell's_charge": {"+1": {"guest": 0.84, "atom_that_it_replaces": 2.26, "nearest_neighbours": [{"element": "N", "count": 4, "mean_charge": -1.98, "in_the_perfect_crystal": -2.26}]}, "0": {"guest": 0.83, "atom_that_it_replaces": 2.26, "nearest_neighbours": [{"element": "N", "count": 4, "mean_charge": -2.09, "in_the_perfect_crystal": -2.26}]}, "−2": {"guest": 0.82, "atom_that_it_replaces": 2.26, "nearest_neighbours": [{"element": "N", "count": 4, "mean_charge": -2.31, "in_the_perfect_crystal": -2.26}]}}}, "second_code": {"method": "Our DFT code repeated the stable states in r²SCAN as single points on VASP's structures and spins, with its own PAW files and its own energies of the elements. It then searched each for a lower electronic state, with the spin free and the atoms held. The structures, the band edges, any change in a larger supercell and any hydrogen-like estimate are taken from the first calculation, so those aren't checked. For a localised carrier only the closed shell at its structure was repeated, since its energy is taken from that.", "levels_above_valence_band": {"(+1/0)": {"VASP_eV": 0.73, "dft_eV": 0.72, "difference_as_percent_of_the_gap": -0.2}, "(−1/−2)": {"VASP_eV": 2.22, "dft_eV": 2.21, "difference_as_percent_of_the_gap": -0.3}}, "formation_energy_from_the_elements_in_mid_gap": {"VASP_eV": 4.54, "dft_eV": 4.42, "difference_as_percent": -2.8}, "search_by_charge": {"+1": "It found no state more than 0.05 eV lower.", "0": "It found no state more than 0.05 eV lower.", "−2": "It found no state more than 0.05 eV lower."}}}, "HSE06": {"method": {"name": "HSE06 supercell at one k-point, with the atoms relaxed from where r²SCAN left them after a search in PBEsol, and corrected for its size, with r²SCAN's changes of energy in a larger supercell of 280 atoms", "program": "Our DFT code, after the semilocal runs in VASP 6.6.1, with our own scripts for the search, the relaxations and the size correction", "known_error": "As it's run here, against 18 measured levels of s and p elements on a site (13 in Si or Ge), this method was 0.08 eV off on average, or 9% of the gap (36% at worst), and mostly too high, where guessing mid-gap is 32% off. That passed our mark. The tests of the method as it's run here weren't blind: the calculation, and our rules for which values count, were refined after results on those cases had been seen, though nothing was fitted to them. It usually binds a localised hole less deeply than the study in r²SCAN does."}, "values": {"host_band_gap_eV": 5.79, "stable_charges": [1, 0, -1, -2], "transition_levels": [{"charges": "+1/0", "above_valence_band_eV": 0.46, "below_conduction_band_eV": 5.33}, {"charges": "0/-1", "above_valence_band_eV": 1.0, "below_conduction_band_eV": 4.79}, {"charges": "-1/-2", "above_valence_band_eV": 1.71, "below_conduction_band_eV": 4.08}], "capture_of_a_carrier": {"charge_before": -1, "captures": "electron", "zero_phonon_line_eV": 4.08, "relaxation_energy_eV": 0.6, "mean_phonon_energy_meV": 137, "huang_rhys_factor": 4.3, "classical_barrier_to_nonradiative_capture_eV": 5.1, "emission_peak_if_radiative_eV": 3.49, "emission_width_at_300_K_eV": 0.68}}}, "DD-RSH-CAM": {"method": {"name": "DD-RSH-CAM supercell at one k-point, with the atoms relaxed from where r²SCAN left them after a search in PBEsol, and corrected for its size, with r²SCAN's changes of energy in a larger supercell of 280 atoms", "program": "Our DFT code, after the semilocal runs in VASP 6.6.1, with our own scripts for the search, the relaxations and the size correction", "known_error": "As it's run here, against 16 measured levels of s and p elements on a site (13 in Si or Ge), this method was 0.10 eV off on average, or 10% of the gap (42% at worst), and mostly too high, where guessing mid-gap is 31% off. That passed our mark. It gave no value for 2 more. The tests of the method as it's run here weren't blind: the calculation, and our rules for which values count, were refined after results on those cases had been seen, though nothing was fitted to them. Localised holes have come out over 1 eV too deep, which for Li in MgO is over 150% of the measured depth."}, "values": {"host_band_gap_eV": 6.54, "stable_charges": [1, 0, -1, -2], "transition_levels": [{"charges": "+1/0", "above_valence_band_eV": 0.91, "below_conduction_band_eV": 5.63}, {"charges": "0/-1", "above_valence_band_eV": 1.44, "below_conduction_band_eV": 5.1}, {"charges": "-1/-2", "above_valence_band_eV": 2.17, "below_conduction_band_eV": 4.37}], "capture_of_a_carrier": {"charge_before": -1, "captures": "electron", "zero_phonon_line_eV": 4.37, "relaxation_energy_eV": 0.71, "mean_phonon_energy_meV": 136, "huang_rhys_factor": 5.2, "classical_barrier_to_nonradiative_capture_eV": 4.73, "emission_peak_if_radiative_eV": 3.66, "emission_width_at_300_K_eV": 0.74}}}}, "agreement": "The functionals r²SCAN, HSE06 and DD-RSH-CAM agree that this defect can turn positive (a donor level) or negative (an acceptor level), and that it is stable at a charge of +1, 0, −1 and −2. A level counts here however deep it is, and needn't dope the crystal. Of the levels that can be compared, (−1/−2) differs most: r²SCAN, HSE06 and DD-RSH-CAM put it 38%, 30% and 33% of the way up their gaps, and differ by 8% of the gap. Levels that aren't settled in r²SCAN are left out of this comparison, and may differ more. These results aren't independent: the hybrids start from r²SCAN's structures and spins, or from each other's, and try no other charge, and r²SCAN takes HSE06's band edges.", "formation_energy_from_the_elements_in_mid_gap": {"about": "The guest comes from its element at 0 K, and any atom that it replaces returns to its own, so no compound limits their chemical potentials. The Fermi level is in the middle of HSE06's gap, and each method has its own lowest charge there. The elements have r²SCAN's structures and magnetic orders in each method, but for weak moments and moves worth under 0.05 eV, and any change that r²SCAN found in a larger supercell is added in each. Unless it's noted otherwise, the r²SCAN and rev-vdW-DF2 values are VASP's, shifted by our DFT code's difference from it on single points in r²SCAN. The HSE06 value comes from the same code and supercells as its levels, with no dispersion forces. The rev-vdW-DF2 value comes from single points in VASP on r²SCAN's structures and spins, at each charge within 0.5 eV of the lowest in r²SCAN. HSE06's and rev-vdW-DF2's formation energies haven't been checked against measurements.", "r²SCAN": {"program": "VASP, shifted towards our DFT code", "charge": -2, "energy_eV": 4.42}, "HSE06": {"program": "our DFT code", "charge": -2, "energy_eV": 4.43, "by_charge_with_fermi_level_at_valence_band_top_eV": {"+1": 7.05, "0": 7.51, "−1": 8.51, "−2": 10.22}}, "rev-vdW-DF2": {"program": "VASP, shifted towards our DFT code", "charge": -2, "energy_eV": 4.39}, "agreement": {"on_the_sign": "they agree", "spread_eV": 0.04, "spread_as_percent_of_the_mean_size": 1}}, "explaining_quantities": {"about": "These are for the first supercell, and the charges that came out stable, except those whose energy is only an estimate. Each functional relaxes from the last one's structure, and stops once it's predicted to gain under 8 meV more (16 in r²SCAN, after its first step), so distances may be a few hundredths of an Å off its own minimum, or still the last one's. One k-point can split bonds that should be equal, by as much as 6% for a soft centre in a narrow gap, and so a splitting of that size doesn't show a real distortion. A guest's move off its site may be false too. Orbitals are Kohn–Sham ones at the supercell's one k-point, which misses the band edges, and count from that functional's own valence-band top with no correction for the cell's charge, so they aren't transition levels. The nearest atoms needn't all be bonded.", "host_band_edges_on_r²SCAN's_structure_with_the_mean_potentials_aligned": {"r²SCAN": {"valence_band_top_eV": 0.0, "conduction_band_bottom_eV": 4.98}, "HSE06": {"valence_band_top_eV": -0.7, "conduction_band_bottom_eV": 5.09}}, "host_static_permittivity_in_r²SCAN_principal_values": [6.9, 6.9, 6.9], "r²SCAN": {"moments_and_shares": "within VASP's atomic spheres", "nearest_atoms_of_the_replaced_atom_Å": {"N": [1.56, 1.56, 1.56, 1.56]}, "by_charge": {"+1": {"nearest_atoms_Å": {"N": [1.77, 1.77, 1.79, 1.79]}, "guest_off_its_site_Å": 0.06, "largest_move_of_a_host_atom_Å": 0.24, "the_cell's_moment_μB": 3, "moment_on_the_guest_μB": 0.14, "highest_filled_orbital": {"eV": -0.13, "percent_on_the_guest": 1}, "lowest_empty_orbital": {"eV": 0.12, "percent_on_the_guest": 8}}, "0": {"no_atom_moved_in_this_functional": true, "nearest_atoms_Å": {"N": [1.74, 1.74, 1.78, 1.79]}, "guest_off_its_site_Å": 0.04, "largest_move_of_a_host_atom_Å": 0.2, "the_cell's_moment_μB": 2, "moment_on_the_guest_μB": 0.09, "highest_filled_orbital": {"eV": 0.14, "percent_on_the_guest": 9}, "lowest_empty_orbital": {"eV": 0.49, "percent_on_the_guest": 8}}, "-1": {"nearest_atoms_Å": {"N": [1.71, 1.72, 1.73, 1.82]}, "guest_off_its_site_Å": 0.04, "largest_move_of_a_host_atom_Å": 0.22, "percent_of_the_trapped_carrier_on_the_guest": 7}, "-2": {"no_atom_moved_in_this_functional": true, "nearest_atoms_Å": {"N": [1.73, 1.73, 1.74, 1.74]}, "guest_off_its_site_Å": 0.0, "largest_move_of_a_host_atom_Å": 0.17, "the_cell's_moment_μB": 0, "highest_filled_orbital": {"eV": 0.93, "percent_on_the_guest": 8}, "lowest_empty_orbital": {"eV": 5.91, "percent_on_the_guest": 0}}}}, "HSE06": {"moments_and_shares": "Hirshfeld's and Voronoi's, in our DFT code", "nearest_atoms_of_the_replaced_atom_Å": {"N": [1.56, 1.56, 1.56, 1.56]}, "by_charge": {"+1": {"nearest_atoms_Å": {"N": [1.78, 1.78, 1.8, 1.8]}, "guest_off_its_site_Å": 0.09, "largest_move_of_a_host_atom_Å": 0.26, "the_cell's_moment_μB": 3, "moment_on_the_guest_μB": 0.08, "highest_filled_orbital": {"eV": -0.19, "percent_on_the_guest": 1}, "lowest_empty_orbital": {"eV": 1.01, "percent_on_the_guest": 8}}, "0": {"nearest_atoms_Å": {"N": [1.72, 1.72, 1.81, 1.81]}, "guest_off_its_site_Å": 0.02, "largest_move_of_a_host_atom_Å": 0.24, "the_cell's_moment_μB": 2, "moment_on_the_guest_μB": 0.05, "highest_filled_orbital": {"eV": 0.13, "percent_on_the_guest": 7}, "lowest_empty_orbital": {"eV": 1.15, "percent_on_the_guest": 7}}, "-1": {"no_atom_moved_in_this_functional": true, "nearest_atoms_Å": {"N": [1.71, 1.72, 1.73, 1.82]}, "guest_off_its_site_Å": 0.04, "largest_move_of_a_host_atom_Å": 0.22, "the_cell's_moment_μB": 1, "moment_on_the_guest_μB": 0.02, "highest_filled_orbital": {"eV": 0.58, "percent_on_the_guest": 6}, "lowest_empty_orbital": {"eV": 1.57, "percent_on_the_guest": 6}}, "-2": {"no_atom_moved_in_this_functional": true, "nearest_atoms_Å": {"N": [1.73, 1.73, 1.74, 1.74]}, "guest_off_its_site_Å": 0.0, "largest_move_of_a_host_atom_Å": 0.17, "the_cell's_moment_μB": 0, "highest_filled_orbital": {"eV": 0.85, "percent_on_the_guest": 6}, "lowest_empty_orbital": {"eV": 6.74, "percent_on_the_guest": 0}}}}, "DD-RSH-CAM": {"moments_and_shares": "Hirshfeld's and Voronoi's, in our DFT code", "nearest_atoms_of_the_replaced_atom_Å": {"N": [1.56, 1.56, 1.56, 1.56]}, "by_charge": {"+1": {"nearest_atoms_Å": {"N": [1.77, 1.77, 1.8, 1.8]}, "guest_off_its_site_Å": 0.1, "largest_move_of_a_host_atom_Å": 0.27, "the_cell's_moment_μB": 3, "moment_on_the_guest_μB": 0.08, "highest_filled_orbital": {"eV": -0.24, "percent_on_the_guest": 0}, "lowest_empty_orbital": {"eV": 1.96, "percent_on_the_guest": 7}}, "0": {"nearest_atoms_Å": {"N": [1.72, 1.72, 1.81, 1.81]}, "guest_off_its_site_Å": 0.0, "largest_move_of_a_host_atom_Å": 0.25, "the_cell's_moment_μB": 2, "moment_on_the_guest_μB": 0.05, "highest_filled_orbital": {"eV": 0.03, "percent_on_the_guest": 7}, "lowest_empty_orbital": {"eV": 2.12, "percent_on_the_guest": 8}}, "-1": {"nearest_atoms_Å": {"N": [1.71, 1.71, 1.72, 1.84]}, "guest_off_its_site_Å": 0.05, "largest_move_of_a_host_atom_Å": 0.23, "the_cell's_moment_μB": 1, "moment_on_the_guest_μB": 0.02, "highest_filled_orbital": {"eV": 0.54, "percent_on_the_guest": 6}, "lowest_empty_orbital": {"eV": 2.63, "percent_on_the_guest": 7}}, "-2": {"nearest_atoms_Å": {"N": [1.73, 1.73, 1.73, 1.73]}, "guest_off_its_site_Å": 0.0, "largest_move_of_a_host_atom_Å": 0.17, "the_cell's_moment_μB": 0, "highest_filled_orbital": {"eV": 0.77, "percent_on_the_guest": 6}, "lowest_empty_orbital": {"eV": 7.52, "percent_on_the_guest": 0}}}}}, "structure": {"host": {"relaxed_in": "r²SCAN", "relaxed_by": "our DFT code", "cell": {"a": 3.61}, "sites": [["B", "4a", 0, 0, 0], ["N", "4c", 0.25, 0.25, 0.25]], "starting_structure": "a measured one from the Crystallography Open Database"}, "defect_in_r²SCAN": {"supercell_vectors_Å": [[-7.219, 0.0, 7.219], [0.0, 7.219, 7.219], [-7.219, 7.219, 0.0]], "the_16_nearest_atoms_from_the_guest_by_charge_Å": {"+1": [["N", 1.04, -1.04, -0.99], ["N", -1.04, 1.04, -0.98], ["N", 1.01, 1.01, 1.07], ["N", -1.01, -1.01, 1.07], ["B", 1.82, 0.01, -1.76], ["B", -1.82, -0.01, -1.76], ["B", -0.01, -1.82, -1.76], ["B", 0.01, 1.82, -1.76], ["B", -1.81, -1.81, 0.06], ["B", 1.81, 1.81, 0.06], ["B", -1.82, 1.82, 0.06], ["B", 1.82, -1.82, 0.06], ["B", -1.81, 0.0, 1.87], ["B", 1.81, 0.0, 1.87], ["B", 0.0, 1.81, 1.87], ["B", 0.0, -1.81, 1.87]], "0": [["N", 1.01, -1.03, -0.97], ["N", -1.02, 1.02, -0.97], ["N", 1.01, 1.02, 1.06], ["N", -1.02, -1.02, 1.05], ["B", 1.8, -0.02, -1.77], ["B", -0.02, 1.8, -1.77], ["B", -1.81, 0.01, -1.77], ["B", 0.01, -1.81, -1.77], ["B", 1.8, 1.8, 0.03], ["B", -1.81, -1.81, 0.03], ["B", 1.81, -1.82, 0.02], ["B", -1.82, 1.81, 0.02], ["B", 1.8, 0.0, 1.84], ["B", 0.0, 1.81, 1.84], ["B", -1.81, -0.01, 1.84], ["B", -0.01, -1.81, 1.84]], "-1": [["N", 1.02, -0.98, -0.97], ["N", -0.98, 1.03, -0.97], ["N", -0.98, -0.97, 1.04], ["N", 1.04, 1.05, 1.06], ["B", 0.05, -1.78, -1.77], ["B", -1.78, 0.05, -1.77], ["B", -1.78, -1.77, 0.05], ["B", 1.82, -0.02, -1.78], ["B", -0.02, 1.82, -1.78], ["B", 1.81, -1.79, -0.01], ["B", -1.79, 1.82, -0.01], ["B", -0.01, -1.79, 1.83], ["B", -1.79, -0.01, 1.83], ["B", 1.83, 1.83, 0.01], ["B", 1.83, 0.01, 1.85], ["B", 0.01, 1.84, 1.85]], "-2": [["N", 1.0, 1.0, 0.99], ["N", -1.0, -1.0, 0.99], ["N", -1.0, 1.0, -1.01], ["N", 1.0, -1.0, -1.01], ["B", 0.03, 1.8, 1.79], ["B", -1.8, -0.03, 1.79], ["B", 1.8, 0.03, 1.79], ["B", -0.03, -1.8, 1.79], ["B", -1.8, 1.79, -0.04], ["B", 1.79, -1.8, -0.04], ["B", 1.8, 1.8, 0.03], ["B", -1.8, -1.8, 0.03], ["B", 1.8, -0.03, -1.8], ["B", -0.03, 1.79, -1.8], ["B", 0.03, -1.8, -1.8], ["B", -1.8, 0.03, -1.8]]}}}, "notes": {"on all the methods": ["Charges from +2 to −2 were calculated, in a supercell of 128 atoms whose images lie 10.2 Å apart. There, at one mean-value k-point, away from Γ, VASP relaxed 33 defect structures with PBEsol, and then, with r²SCAN, the best at each charge that the defect held. A relaxation stops, often at its first step in the second functional, once it is predicted to gain under 4 meV more in the first or 8 meV in the second (16 after its first step), and that gain is counted. One that runs out of steps may have up to 50 meV left. The size correction (after Kumagai and Oba) uses a static permittivity of 6.9. Of the structures in PBEsol, 16 began from random distortions, at charges of +1, 0, −1 and −2. Where PBEsol left other forms near the best there, the lowest few were relaxed in r²SCAN too. That stage found no clearly lower state that is counted.", "Only the nearest neighbours are listed, so longer bonds may be left out.", "Every value leaves out spin–orbit coupling, which in r²SCAN hardly changes the host's gap.", "The host was relaxed with its symmetry kept. On a coarser k-mesh that both codes took, VASP's gap with the supercell's PAW files differs from our DFT code's in HSE06 by −0.008 eV (−0.1%), and in DD-RSH-CAM by −0.005 eV (−0.1%).", "DD-RSH-CAM's share of exact exchange comes from the electronic permittivity in r²SCAN, and wasn't made self-consistent. Fitted to the screening in the random-phase approximation on r²SCAN's bands, its inverse range is 1.65 Å⁻¹.", "The search can still miss a lower structure. In 91 settled defects of a random sample, twelve further random starting structures at each charge that they held lowered the least energy at some Fermi level by over 0.1 eV in 11, in r²SCAN's first supercell. The median of those falls was 0.4 eV (17% of the gap), and the largest 1.9 eV. Counting unstable charges too, 27 of 424 states fell by over 0.1 eV. This record's values include no such further random structures.", "To scale any error here, 0.1 eV is 1.7% of this crystal's gap in HSE06. The tests and other runs of ours that the methods' notes cite mostly used earlier builds of the programs."], "on r²SCAN": ["Aligned by the mean electrostatic potential, HSE06's valence-band top lies 0.70 eV below r²SCAN's, and its conduction-band bottom 0.11 eV above r²SCAN's, whose gap is 4.98 eV with the supercell's settings. Unless it is said below, a deep level stays put while those edges move, so its depth changes by that edge's shift.", "With r²SCAN, VASP also relaxed the states that are stable or nearly so in a larger supercell, of 280 atoms whose images lie 13.0 Å apart, and corrected them likewise. That changed their energies by −0.03 eV at +1, +0.16 eV at 0, +0.03 eV at −1, +0.04 eV at −1 with the hole trapped and −0.19 eV at −2. The results include those changes, while the structures are the first cell's. Any other charge takes the change of the nearest one that was repeated without a trapped carrier. Counting from the valence-band top, the first cell alone gave (+1/0) at 0.54 eV; (0/−1) unsettled at 1.35 eV; (−1/−2) at 2.45 eV. A still larger cell might move (+1/0), (−1/−2) and the formation energy by up to as much again, either way.", "The level (0/−1) isn't settled, since if the localised hole comes out too deep, it comes out too near the valence band. The crossing (0/−2) doesn't depend on that, and lies 1.73 eV above the valence-band top. At the level (−1/−2) the hole is localised on a single N (one with 3 B and 1 Li neighbours). Its energy is taken from the orbital that it empties, in the distorted cell with that orbital filled, since r²SCAN would spread it out, and moves with the valence-band top from r²SCAN to HSE06.", "At a charge of −2, it has 4 N at 1.73 Å, where B had 4 N at 1.56 Å. At a charge of 0, with two unpaired electrons and 47% of the atoms' spin on four N, it has 4 N at 1.74 to 1.79 Å, where B had 4 N at 1.56 Å. At a charge of +1, with three unpaired electrons and 47% of the atoms' spin on four N, it has 4 N at 1.78 Å, where B had 4 N at 1.56 Å. At a charge of −1 the defect has the localised hole. 48% of its orbital is on one N, with 7% on one Li and 13% in all on two more N nearby. The first N's 3 bonds to B, of 1.48 Å, lengthen by 0.04 Å, and its bond to Li, of 1.73 Å, lengthens by 0.09 Å.", "The following capture's numbers are only for information, and aren't settled, since the carrier is loosely trapped, and in an earlier test in GaN such a one's emission came out 0.8 eV too low, or 23% of its gap. At a charge of −1 the defect can capture an electron from the conduction-band bottom, which frees 3.57 eV. The atoms then move, by 0.4 amu^½ Å in mass-weighted distance, and give 0.61 eV to phonons, so the emission peaks at 2.96 eV. That relaxation includes its change of +0.09 eV from the first supercell to the larger one in r²SCAN, since that cell changed the two charges' energies unequally. Of the first supercell's 0.52 eV, 0.17 eV is the correction for the cell's size, mostly for the ions' polarisation beyond it. The motion and its forces are only those within the cell. By the forces that set off that motion, the phonons' mean energy is 137 meV, and so the Huang–Rhys factor is 4.4. That makes the band 0.68 eV wide at half its height in the cold, and 0.68 eV at 300 K. The two states' parabolas cross 3.6 eV up, which is the classical barrier to capture without light. Any error in HSE06's gap passes into these energies.", "These numbers aren't settled, and are only for information. Counted from the valence-band top, the runs put the level (0/−1) at 1.23 eV.", "N₂ is taken as no richer than at 1000 K and 1 bar, and all else is at 0 K. With the Fermi level less than 1.14 eV below the conduction-band bottom its energy is below zero, so it would form until it had pushed the Fermi level back.", "At a charge of +2, where it isn't stable, the last carriers may be the band's own, which only so small a cell holds near the defect. In GaN, two holes that spread as far over their neighbours as this one still came out about 0.2 eV too deep, or 6% of its gap, in the larger supercell. HSE06 often makes so wide a gap too narrow, by a few tenths of an eV or, in the widest, by over 2 eV, so levels may lie further from one edge or both than is given, and one just inside the true gap may be missed. The edges' error also passes into the formation energies of charged states, and of those with a shallow or localised carrier.", "The chemical potentials rest on energies at 0 K in r²SCAN, by our DFT code, of the elements, the host and any competing phases, each relaxed within its symmetry and searched for lower magnetic states in small cells. Those phases were picked from lists of known and predicted crystals by earlier calculations and learned potentials' estimates, so one may have been missed. Unmeasured cells that seem to be only the host with a little of the guest weren't counted."], "on HSE06": ["Our DFT code then relaxed the perfect cell and six of the defect's structures in HSE06, on the same lattice. The perfect cell's atoms hardly moved. The valence-band top is the perfect cell's highest level, moved by HSE06's step from its k-point to the true top, and the gap of 5.8 eV is HSE06's by our DFT code.", "At each structure's end our DFT code searched for a lower electronic state, with the net spin free. The atoms were held in that search, so it can miss a state that is lower only once they have moved. At a charge of +2 the state that counts is that search's, with opposed moments and no net spin, and lies 0.08 eV below the state with two unpaired electrons from which the search began, which is part of its gain on relaxing.", "With r²SCAN, VASP also relaxed the states that are stable or nearly so in a larger supercell, of 280 atoms whose images lie 13.0 Å apart, and corrected them likewise. That changed their energies by −0.03 eV at +1, +0.16 eV at 0, +0.04 eV at −1 and −0.19 eV at −2. HSE06 wasn't run in that cell, and its energies at those charges are given the same changes. A still larger cell might move a level by up to as much again, either way. Any other charge takes the change of the nearest one that was repeated without a trapped carrier. Where its own hole is spread and not trapped, that state takes the change of the one without it.", "As the Fermi level rises through the gap, the defect's charge goes from +1 to 0, then −1, then −2. (+1/0) lies 0.46 eV above the valence-band top and 5.33 eV below the conduction-band bottom. (0/−1) lies 1.00 eV above the valence-band top and 4.79 eV below the conduction-band bottom. (−1/−2) lies 1.71 eV above the valence-band top and 4.08 eV below the conduction-band bottom.", "Counting from the valence-band top, the study from r²SCAN's energies, in the same gap, has (+1/0) at 0.73 eV; (0/−1) unsettled at 1.23 eV; (−1/−2) at 2.22 eV. That study's energy at a charge of −1 isn't plain r²SCAN's, whose self-interaction tends to spread a carrier. The trapped hole's energy is taken from its orbital, as calculated in the same structure without that carrier.", "At a charge of −2, it has 4 N at 1.73 Å, where B had 4 N at 1.56 Å. At a charge of −1, with one unpaired electron and 47% of the atoms' spin on one N, it has 4 N at 1.71 to 1.82 Å, where B had 4 N at 1.56 Å. At a charge of 0, with two unpaired electrons and 45% of the atoms' spin on two N, it has 4 N at 1.72 to 1.81 Å, where B had 4 N at 1.56 Å. At a charge of +1, with three unpaired electrons and 57% of the atoms' spin on four N, it has 4 N at 1.79 Å, where B had 4 N at 1.56 Å.", "The defect's own relaxation in HSE06 gained 0.11 eV at +2, 0.03 eV at +1, 0.04 eV at 0, 0.00 eV at −1 and 0.00 eV at −2. With self-interaction taken out, the study in r²SCAN traps a hole 2.22 eV from the valence-band top, at a charge of −1. Methods can differ by half an eV or more on such a carrier, even on one structure.", "At a charge of −1 the defect can capture an electron from the conduction-band bottom, which frees 4.08 eV. The atoms then move, by 0.4 amu^½ Å in mass-weighted distance, and give 0.60 eV to phonons, so the emission peaks at 3.49 eV. That relaxation includes its change of +0.09 eV from the first supercell to the larger one in r²SCAN, since that cell changed the two charges' energies unequally. Of the first supercell's 0.51 eV, 0.17 eV is the correction for the cell's size, mostly for the ions' polarisation beyond it. The motion and its forces are only those within the cell. By the forces that set off that motion, the phonons' mean energy is 137 meV, and so the Huang–Rhys factor is 4.3. That makes the band 0.67 eV wide at half its height in the cold, and 0.68 eV at 300 K. The two states' parabolas cross 5.1 eV up, which is the classical barrier to capture without light. Any error in HSE06's gap passes into these energies. Stiff modes rule the phonons' mean energy, so the Huang–Rhys factor is a lower bound. This hybrid's light, as it's calculated here, wasn't checked against measurement.", "HSE06 often makes so wide a gap too narrow, by a few tenths of an eV or, in the widest, by over 2 eV, so levels may lie further from one edge or both than is given, and one just inside the true gap may be missed.", "The search can miss holes that are trapped on separate anions, and the hybrid was given a further start for them only where its notes say so, on one choice of atoms. So a state with several holes may lie lower than any here, by some tenths of an eV or more, which would move or add levels on the valence band's side."], "on DD-RSH-CAM": ["Our DFT code then relaxed the perfect cell and six of the defect's structures in DD-RSH-CAM, on the same lattice. The perfect cell's atoms hardly moved. The valence-band top is the perfect cell's highest level, moved by DD-RSH-CAM's step from its k-point to the true top, and the gap of 6.5 eV is DD-RSH-CAM's by our DFT code. DD-RSH-CAM's share of exact exchange falls from 100% at short range to 22% at long range, which is the inverse of the crystal's electronic permittivity, and is half way between at 0.3 Å.", "At each structure's end our DFT code searched for a lower electronic state, with the net spin free. The atoms were held in that search, so it can miss a state that is lower only once they have moved. For the states that count it found none more than 0.03 eV lower.", "With r²SCAN, VASP also relaxed the states that are stable or nearly so in a larger supercell, of 280 atoms whose images lie 13.0 Å apart, and corrected them likewise. That changed their energies by −0.03 eV at +1, +0.16 eV at 0, +0.04 eV at −1 and −0.19 eV at −2. DD-RSH-CAM wasn't run in that cell, and its energies at those charges are given the same changes. A still larger cell might move a level by up to as much again, either way. Any other charge takes the change of the nearest one that was repeated without a trapped carrier. Where its own hole is spread and not trapped, that state takes the change of the one without it.", "As the Fermi level rises through the gap, the defect's charge goes from +1 to 0, then −1, then −2. (+1/0) lies 0.91 eV above the valence-band top and 5.63 eV below the conduction-band bottom. (0/−1) lies 1.44 eV above the valence-band top and 5.10 eV below the conduction-band bottom. (−1/−2) lies 2.17 eV above the valence-band top and 4.37 eV below the conduction-band bottom.", "Counting from the valence-band top, the study from r²SCAN's energies, in HSE06's gap of 5.8 eV, has (+1/0) at 0.73 eV; (0/−1) unsettled at 1.23 eV; (−1/−2) at 2.22 eV. That puts (+1/0) 5.06 eV and (−1/−2) 3.57 eV below HSE06's conduction-band bottom. That study's energy at a charge of −1 isn't plain r²SCAN's, whose self-interaction tends to spread a carrier. The trapped hole's energy is taken from its orbital, as calculated in the same structure without that carrier.", "At a charge of −2, it has 4 N at 1.73 Å, where B had 4 N at 1.56 Å. At a charge of −1, with one unpaired electron and 55% of the atoms' spin on one N, it has 4 N at 1.71 to 1.84 Å, where B had 4 N at 1.56 Å. At a charge of 0, with two unpaired electrons and 55% of the atoms' spin on two N, it has 4 N at 1.72 to 1.81 Å, where B had 4 N at 1.56 Å. At a charge of +1, with three unpaired electrons and 61% of the atoms' spin on four N, it has 4 N at 1.77 to 1.80 Å, where B had 4 N at 1.56 Å.", "In DD-RSH-CAM some of the charge is in a band at a charge of +2, so that state is left out.", "The defect's own relaxation in DD-RSH-CAM gained 0.07 eV at +1, 0.13 eV at 0, 0.10 eV at −1 and 0.00 eV at −2. With self-interaction taken out, the study in r²SCAN traps a hole 2.22 eV from the valence-band top, at a charge of −1. Methods can differ by half an eV or more on such a carrier, even on one structure.", "At a charge of −1 the defect can capture an electron from the conduction-band bottom, which frees 4.37 eV. The atoms then move, by 0.5 amu^½ Å in mass-weighted distance, and give 0.71 eV to phonons, so the emission peaks at 3.66 eV. That relaxation includes its change of +0.09 eV from the first supercell to the larger one in r²SCAN, since that cell changed the two charges' energies unequally. Of the first supercell's 0.62 eV, 0.17 eV is the correction for the cell's size, mostly for the ions' polarisation beyond it. The motion and its forces are only those within the cell. By the forces that set off that motion, the phonons' mean energy is 136 meV, and so the Huang–Rhys factor is 5.2. That makes the band 0.73 eV wide at half its height in the cold, and 0.74 eV at 300 K. The two states' parabolas cross 4.7 eV up, which is the classical barrier to capture without light. Any error in DD-RSH-CAM's gap passes into these energies. Stiff modes rule the phonons' mean energy, so the Huang–Rhys factor is a lower bound. This hybrid's light, as it's calculated here, wasn't checked against measurement.", "The search can miss holes that are trapped on separate anions, and the hybrid was given a further start for them only where its notes say so, on one choice of atoms. So a state with several holes may lie lower than any here, by some tenths of an eV or more, which would move or add levels on the valence band's side."]}, "run_times": ["HSE06 single point, with a search for lower states, in our DFT code, 2 runs (128 atoms): 197 to 263 s each on 8 vCPUs (AMD EPYC, Intel Xeon).", "HSE06 relaxation, with a search for lower states, in our DFT code, 7 runs (128 atoms): 89 to 2,230 s each on 8 vCPUs (AMD EPYC, Intel Xeon).", "HSE06 band edges of the host in our DFT code (2 atoms): 5 s on 16 vCPUs (AMD EPYC).", "DD-RSH-CAM single point, with a search for lower states, in our DFT code, 2 runs (128 atoms): 177 to 286 s each on 8 vCPUs (AMD EPYC, Intel Xeon).", "DD-RSH-CAM relaxation, with a search for lower states, in our DFT code, 7 runs (128 atoms): 183 to 4,532 s each on 8 vCPUs (AMD EPYC, Intel Xeon).", "DD-RSH-CAM band edges of the host in our DFT code (2 atoms): 8 s on 16 vCPUs (AMD EPYC).", "HSE06 single point of a reference in our DFT code, 2 runs (1 to 12 atoms): 15 to 19 s each on 8 vCPUs (AMD EPYC, Intel Xeon).", "r²SCAN single point, with a search for lower states, in our DFT code, 5 runs (128 atoms): 76 to 193 s each on 8 vCPUs (AMD EPYC, Intel Xeon).", "r²SCAN single point of a reference in our DFT code, 2 runs (1 to 12 atoms): 3 to 6 s each on 8 vCPUs (AMD EPYC, Intel Xeon)."]}